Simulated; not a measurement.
{"formula": "RaCoOsO6", "space_group": "P312", "property": "altermagnetism and spin splitting", "method": {"name": "r²SCAN+U (U = 2.3 eV on Co)", "program": "dft", "known_error": "Its classing of a given order agreed with a second analysis for all 137 antiferromagnets in our tests, so it is as sure as the calculated order and structure."}, "notes": ["These values belong to the calculated collinear order, which may well not be the real one, and another order would have others.", "The values leave out spin–orbit coupling.", "The remaining notes are on the crystal's structure and ground state.", "Nearly all the compounds of Ra from which the hull is built are copies of like elements' compounds, so a missing competing phase is likelier than usual.", "With spin–orbit coupling a gap in r²SCAN+U is usually too narrow, so it needn't be nearer the real one than the gap without.", "The magnetic orders were compared without spin–orbit coupling, which is strong on Os, and can change which is lowest.", "r²SCAN+U can choose the wrong magnetic order, or give one to a crystal that really has none."], "caution": "The crystal's structure or ground state is in some doubt; see the notes after the results.", "structure": {"cell": {"a": 5.101, "c": 5.827}, "sites": [["Ra", "1a", 0, 0, 0], ["Co", "1d", "1/3", "2/3", 0.5], ["Os", "1f", "2/3", "1/3", 0.5], ["O", "6l", -0.0009, 0.397, 0.6818]], "relaxed_in": "r²SCAN+U (U = 2.3 eV on Co)", "starting_structure": "a guess, made by putting other elements into another crystal's structure, with its cell estimated from like compounds, by learned potentials and a fit to DFT's volumes"}, "values": {"is_altermagnet": false, "largest_spin_moment_within_a_sphere_μB": 0.42}, "ground_state": {"method": "r²SCAN+U", "program": "dft", "energy_above_hull_meV_per_atom": 12, "magnetic_order": "antiferromagnetic"}, "notes_on_the_results": {"notes": ["In the calculated order, spins are opposed in 2/3 of the Os–Os pairs at 5.10 Å and in all at 5.83 Å. The real crystal's pattern can be another.", "It isn't an altermagnet, since a translation takes one spin's atoms to the other's, which makes the two spins' bands the same at every k-point. None of the orders that were searched is one.", "The remaining notes are on the crystal's structure and ground state.", "The crystal has moments on Os, which has no U, and in our tests on such compounds the gap in r²SCAN+U was typically a third of HSE06's."]}}